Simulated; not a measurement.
{"formula": "Zn3P2S8", "space_group": "P-4n2", "property": "the gap and the moments in a hybrid functional", "method": {"name": "a hybrid functional, starting from the crystal as relaxed in r²SCAN", "program": "dft", "settings": {"hybrid": "B3LYP"}, "run_in": "B3LYP", "as_run": ["The DFT code calculated the crystal as relaxed in r²SCAN, with no atom moved, in B3LYP, which has 20% exact exchange at every range, with parameters fitted to molecules."], "in_general": "Bands and any moments are made self-consistent in the hybrid from the ground state's magnetic order, with atoms held and without spin–orbit coupling. The less a crystal screens, the more exact exchange it needs. In our tests against 125 nonmagnetic solids' measured gaps, HSE06 was mostly nearer where PBE0 gave under 5 eV, which averaged 0.5 too wide. PBE0 was nearer above. Beyond 6.5 eV both fell short. The DFT code gives the levels and the moments, and our own scripts find the band edges among them."}, "notes": ["The DFT code calculated the crystal as relaxed in r²SCAN, with no atom moved, in B3LYP, which has 20% exact exchange at every range, with parameters fitted to molecules."], "structure": {"cell": {"a": 7.833, "c": 9.096}, "sites": [["Zn", "2a", 0, 0, 0], ["Zn", "4h", 0, 0.5, 0.0154], ["P", "4f", 0.2423, 0.2577, 0.25], ["S", "8i", 0.0235, 0.7485, 0.8622], ["S", "8i", 0.0312, 0.237, 0.3749]], "relaxed_in": "r²SCAN", "starting_structure": "a measured one from the Crystallography Open Database"}, "values": {"band_gap_by_B3LYP_in_eV": 3.88}, "notes_on_the_results": {"notes": ["Band gap (B3LYP): 3.88 eV, direct, at Γ. r²SCAN's own gap is 2.72 eV, and direct."]}, "run_times": {"this_calculation": ["B3LYP single point with band energies (26 atoms, 3×3×3 k-mesh, bands at 5 k-points): 81 s on 16 vCPUs (Intel Xeon)."]}}